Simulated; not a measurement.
{"film": "Rh", "face": "Rh(100)", "precursor": "Rh(C2H4)2Cp", "co_reactants": ["H2"], "abbreviations": {"CpH": "cyclopentadiene, C5H6", "Cp": "cyclopentadienyl, C5H5"}, "about": "A calculated cycle of thermal atomic layer deposition (ALD), in growth on one face of the film itself, so it says nothing of nucleation on another material. Its values are calculated, and use a measurement only where they say so. The precursor and the process may never have been tried, and volatility wasn't calculated. * marks an adsorbed species, (g) a gas and (s) a solid. Formulas show which atoms are joined, and no multiple bonds.", "caveat": "In rev-vdW-DF2's tests of this slab with Cl, CO and an adatom, a finer k-mesh than the energies' moved an energy of adsorption by up to 0.01 eV (0.6%), a wider cell (where the site was the same) by 0.007 eV (0.4%), and more held layers by 0.02 eV (1.1%), where the percentages are of those energies' mean size.", "series": ["Thermal ALD on Rh(100) with H2, in which the metal's precursor changes", "Thermal ALD on Rh(100) from Rh(C2H4)2Cp, in which the co-reactant changes", "Thermal ALD from Rh(C2H4)2Cp and H2, in which the film or its face changes"], "conditions": "Rh(C2H4)2Cp at 10 Pa for 2 s, then H2 at 100 Pa for 10 s, each followed by 5 s in vacuum.", "method": {"slab": "The slab was cut from the crystal at rev-vdW-DF2's lattice (a = 3.811 Å), and is 7.6 Å thick, with its lowest 60% of atoms held. In rev-vdW-DF2 its surface energy is 14% above that of the lowest face that was tried, (111).", "dft": "Plane-wave PAW DFT in our DFT code. Each adsorbed fragment and each step was calculated alone on a slab about 11 to 14 Å wide. Learned potentials proposed poses and paths, and rev-vdW-DF2 gave the structures and the adsorbates' harmonic vibrations. r²SCAN+rVV10, optB88-vdW and RPBE are single points on those. optB88-vdW is close kin to rev-vdW-DF2, so their agreement shows little. RPBE has no dispersion, and can leave a molecule unbound on those structures, which acts as a false barrier to its landing, so its kinetics means little for bulky precursors.", "network": "The steps were listed by rule: the loss of each ligand, the scissions of small fragments, chosen transfers of H and of ligands, and the ways to volatile products. A step outside that list may be faster. A metal complex or silane that any of our cycles doses is taken only in the pose in which it lands, even where a step makes it on the face. Some have a form that is lower by 0.2 to about 2 eV, so such a step can be far too slow. A larger ligand breaks down only by the one or two routes that a rough search with the learned potential PET-MAD found easiest, and takes H in one order. That choice matters: for one Ru precursor, adding other cycles' carbon fragments cut the growth 7 to 600 times, and the precursor's own deposition thousands of times.", "rates": "Harmonic transition-state theory, on the adsorbates' own modes less a saddle's lowest, with those under 50 cm⁻¹ raised to that, and ideal gases with their full entropy. There's no tunnelling, and equivalent paths count once. Diffusion and a molecule's landing in its adsorbed state are assumed to have no barrier. An atom joins or leaves a solid, with no barrier, as a bare adatom. On a flat face a lone one usually lies well above the solid, so the last ligand may leave more easily at a real step or island. A metal atom can also do so with one of the face's O, as at a kink, and in a further run with one halogen. Either can give etching, which may or may not be real. Where DFT's layers of a compound film's own elements, or of Al or Zn, gather into islands, atoms also pass straight between those and the solids, which can speed etching as well as growth, though a step's values are a lone adatom's. Other atoms first have to leave theirs.", "simulation": "Our own mean-field rate equations, with 15 sites a nm² and nothing fitted to measurements, ran from the clean face for up to 100 cycles. Residues can go on building up for thousands, so even a growth that isn't marked as still changing may later fall, or stop. By-products never return, one with a metal, Si or B but no C or H leaves no faster than its vapour pressure in that functional allows (where it isn't also a reactant, and the calculated solids and 100 Pa of O2 can make it up; RPBE's is often many powers of ten above the others', and can give false etching), and the face keeps its structure. In a cycle, residues stay on top and block the face, and a solid that their chemical potentials favour is only noted. The precursor was also run by itself, on the steps that all its cycles on this face share, and once more with its metal's carbides, nitrides, oxides and phosphides free to grow and one atomic layer of the film within reach. Any carbon of its own can also become graphite, with no barrier, in a third such run, and in no other. In those three its own O, and its N except on a nitride, are crowded as its other fragments are. No other solid has a surface of its own, so the model can miss the growth of an oxide that ends a real window. The cycles ended sooner only where they repeated exactly, or were very slow to integrate. Any others are marked as still changing if their deposit varied by over 5% plus 0.005 atoms a nm² in the last 30, unless they swing. A swing's mean can depend on the time steps. Bare foreign adatoms that are under 1e-20 a site name no solid, unless the face also holds islands of them, or bare carbon chains.", "crowding": "A fragment's binding weakens as in DFT's layers of it, or of one with the same two or more atoms other than H, and steeply beyond the densest, which a small cell can make too sharp for a large ligand. Any other, and NH3, is raised by the layer's spreading pressure times its van der Waals footprint, and if it's volatile by at most its binding. Any attraction in DFT's layers is left out, unless single atoms gather into islands. A gas with a calculated vapour pressure counts as volatile above 1e-4 Pa, a sharp switch that can itself start or stop the growth. Only this cycle's own layers lend their curves, so another cycle on this face may crowd the same fragment differently. A molecule that may lie on top of the layer takes almost no room, so one that evaporates slowly can pile up past a layer. A metal complex's saddle is raised as its reactants are, and any other by the mean of its two sides. There are no hydrogen bonds between unlike species, so NH3 and H2O are hindered too much. In 5678 of our rev-vdW-DF2 calculations of a fragment or a saddle in a layer of another, made after this rule was chosen, the mean rise was 0.52 eV, and 0.80 eV by this rule, whose mean error was 0.50 eV (77% of the rises' mean size). 40% of those layers were of O, CO, Cl or F, and 75% on pure metals. A full layer can jam, since a step's products need their whole size in it, which can give a false lack of growth. Growth can be very sensitive to those sizes: making one residue 7% smaller cut one cycle's a hundredfold, and giving fragments that differ only in H their own sizes, in place of one, moved some onsets by over 200 K, in several functionals alike. The model also assumes that H crowds only H, that bare metal atoms crowd only each other, that a co-reactant's own O, N, halogen, Si, B, Al or Zn species crowd only each other (but for O beside a halide or oxide precursor), and that all the rest crowd each other. In DFT's layers those groups do crowd each other. The assumption stands in for a real layer's defects and for reactions on top of it, so the groups' amounts can add up to more than a real face holds. One further run has a single group. Where a layer was calculated in two cells, and its lone fragment binds more strongly in the wider one than in the narrower, that gain is left out, as is any smaller repulsion."}, "checks_against_measurements": ["This model missed our pass mark against published processes (70% of each outcome right, and temperatures within 50 K, better than guessing their median and 75% in order). So did an earlier version, whose cases guided its changes. It ran at its own doses, on flat faces, and is fitted to no case, but wasn't built blind to any. Growth counted, self-limited or not, at any temperature that the paper tried, unless one foreign solid stayed favoured. The figures are rev-vdW-DF2's. Its new cases are too few for a pass. Of 6 processes that grew the metal, it grew it in 3, but all of those are just old cases with one more dose. In 6 that grew an oxide or a nitride, it grew no metal, but nothing else either. For 7 precursors, its temperatures of decomposition were a mean 219 K from the published ones (42% of the absolute temperature; +162 K with its sign), or 120 K (23%; +40 K) if their carbon can become graphite, against 85 K for guessing their median. Many of the published ones are only upper bounds, and one is disputed. On the old cases, which are no test of the changes, it grew the metal in 19 of the 24 that did (RPBE in 4, and rev-vdW-DF2 in 2 if every adsorbate crowds every other), and wrongly in 3 of the 11 that didn't. It was off by 78 K (16%; +58 K) in 18 lowest reported temperatures of growth, against 47 K for guessing, and by 267 K (50%; +255 K) in 8 of decomposition, or 126 K (24%; +37 K) with graphite, against 86 K. Temperatures outside 50 to 650 °C count as those ends, and without graphite 9 of the 15 precursors didn't decompose below 650 °C. Most of the processes that grew the metal burn the ligands of Ru, Rh or Ir, and none confirms the model's growth from a chloride, or of a silicide or an aluminide.", "The model also missed our pass mark on published processes for Co, Cu, Ni, Pt, W and four nitrides, with no silicide or aluminide among them. They were listed beforehand, but the model was then changed after runs on closely related cycles, and a few weren't calculated. In rev-vdW-DF2 it grew the metal in 13 of 15 that did (7 if every adsorbate crowds every other, and 4 in RPBE), though two of those were only a Cu precursor's own decomposition. The count stayed at 13 until more of nitrogen's steps were added, which made it 14, but that came after these results had been seen, so the gain is no test. It grew the metal in just 2 of 12 more that had been set aside as poorer tests. It grew a conducting nitride in 2 of 10 that did, and only from 450 °C. Of 28 that gave an oxide, another nitride or nothing, it wrongly grew the conductor in 11 (4 with that crowding), and nothing in 14. With O₂ or O₃ as the only co-reactant, all 12 processes of Co, Cu, Ni and W really gave oxides, but it gave the metal in 7. It was off by a mean 122 K (23% of the absolute temperature; +89 K with its sign) in 11 lowest reported temperatures of growth, most of all on the nitrides, against 79 K for guessing their median. In 11 temperatures of decomposition, many only bounds and none on Cu or Ni, it was off by 264 K (51%; +264 K), or 135 K (26%; +84 K) with graphite, against 66 K. Those figures count as 650 °C the 2 that didn't grow below that, and the 7 that didn't decompose (1 with graphite).", "Against the tabulated enthalpies of 26 whole reactions of 12 precursors (halides, carbonyls and RuO₄), for each molecule of precursor, the mean absolute error was 1.57 eV (47% of the mean size) in rev-vdW-DF2, 1.59 (47%) in r²SCAN+rVV10, 1.94 (57%) in optB88-vdW and 1.76 (52%) in RPBE. Every one was too far uphill in every method, so the methods' spread doesn't show this error. VASP repeated three of them in all but RPBE, and was a further 0.05 to 0.36 eV uphill (2% to 13% of the error). In rev-vdW-DF2, 93 differences between them of over 0.3 eV (5.1 on average) were 15% off, and 95% had the right sign. So rev-vdW-DF2 missed our pass mark (0.5 eV and 15%). For 3 that burn two precursors' ligands, the mean absolute error was 5.53 eV (8.9% of the mean size) in rev-vdW-DF2, 4.46 (7.1%) in r²SCAN+rVV10, 5.67 (9.1%) in optB88-vdW and 4.88 (7.8%) in RPBE. So rev-vdW-DF2 missed our pass mark (the same).", "Against 15 barriers of small molecules on Ru, Rh, Ir and NiAl, derived from measurements (three are those of functionals that match molecular beams, one of them RPBE), the mean absolute error was 0.41 eV (46% of the mean size) in rev-vdW-DF2, 0.50 (55%) in r²SCAN+rVV10, 0.35 (39%) in optB88-vdW and 0.16 (18%) in RPBE. On average rev-vdW-DF2 put the 7 from the gas 0.56 eV (77%) too low, the 5 splittings on the surface 0.29 eV (31%) too low and the 3 recombinations 0.28 eV (22%) too high. In rev-vdW-DF2, 29 differences between them of over 0.2 eV (0.87 on average) were 58% off, and 86% had the right sign. So rev-vdW-DF2 missed our pass mark (0.2 eV and 25%, with differences under 50% off and 85% right in sign). RPBE met it. Trends between faces are barely tested. No measured case had a halogen, a precursor or a large ligand, or was on Mo or a silicide.", "Against 9 binding energies of H, O and small molecules on Ru, Rh and Ir, derived from measurements, the mean absolute error was 0.33 eV (29% of the mean size) in rev-vdW-DF2, 0.49 (43%) in r²SCAN+rVV10, 0.33 (29%) in optB88-vdW and 0.29 (25%) in RPBE. In rev-vdW-DF2, all of them were too strong. RPBE's error is mostly that of NH₃ and two alkanes, which it binds too weakly or not at all. In rev-vdW-DF2, 7 differences between them of over 0.2 eV (0.61 on average) were 25% off, and 100% had the right sign. So rev-vdW-DF2 missed our pass mark (0.2 eV and 25%, with differences under 50% off and 85% right in sign). Trends between faces are barely tested. No measured case had a halogen, a precursor or a large ligand, or was on Mo or a compound."], "this_network": {"fragments": 65, "steps": {"with a saddle": 83, "with no saddle on their lowest proposed path": 1, "with an estimated top": 2}, "layers": 9}, "how_steps_are_given": "Each functional's list is the reaction energy and the barrier (electronic, in eV), and log10 of the rate constant per second at 200, 300 and 400 °C. All are for the bare face, and count from reactants that lie apart, so crowding changes them. A rate is the constant times each reactant's coverage, and a landing's is for one site at its dose's pressure. The bonds and the prefactor are rev-vdW-DF2's, and the prefactor goes with the electronic barrier at 300 °C. The lists of fastest steps rank only scissions, chosen transfers and desorption, and not additions or most other reverse steps, which may be faster.", "cycle": {"simulation": "rev-vdW-DF2's at 350 °C", "outcome": "self-limited growth", "its last cycle's balance for each Rh atom, to two figures, without traces but with side reactions, which an endless supply of gas can make huge": "Rh(C2H4)2Cp(g) + 6.4 H2(g) → Rh(s) + 0.16 CpH(g) + 2 C2H4(g) + 4.2 CH4(g)", "route": "One closed route along that cycle's net flows, for one unit of Rh. Others run beside it, so its net reaction needn't be the balance.", "net": {"reaction": "Rh(C2H4)2Cp(g) + 15/2 H2(g) → Rh(s) + 2 C2H4(g) + 5 CH4(g)", "electronic energy, and free energy at 200, 300 and 400 °C with each gas at 1 bar, in eV": {"rev-vdW-DF2": [-5.69, -4.26, -4.19, -4.08], "r²SCAN+rVV10": [-6.28, -4.86, -4.78, -4.68], "optB88-vdW": [-5.73, -4.31, -4.23, -4.12], "RPBE": [-6.5, -5.08, -5.0, -4.9]}, "agreement": "The functionals agree on the sign at 300 °C, where they differ by up to 0.81 eV, or 18% of its mean size.", "by_other_methods": {"about": "Enthalpy at 298 K, partly from measurement. The gases and the solid's free atoms are in each method, in Gaussians, with rev-vdW-DF2's vibrations. The atoms condense by their elements' measured enthalpies of sublimation (CRC Handbook, 2000), and a compound forms from its elements in rev-vdW-DF2. It has no spin–orbit coupling, whose lowering of a heavy atom would put deposition further downhill. No rate or simulation uses it. Against the tabulated enthalpies of 12 reductions of gaseous halides and oxides by H₂, the mean absolute error was 0.46 eV (20% of the mean size) in ωB97M-V, 0.55 (23%) in ωB97M(2) and 0.35 (15%) in CCSD(T). So ωB97M-V missed our pass mark (0.5 eV and 15%). On the 26 reactions by which the slabs' methods were checked, the mean absolute error was 0.72 eV (21% of the mean size) in ωB97M-V, 0.85 (25%) in ωB97M(2) and 0.32 (9.4%) in CCSD(T). On the 3 that burn ligands, the mean absolute error was 1.68 eV (2.7% of the mean size) in ωB97M-V, 1.68 (2.7%) in ωB97M(2) and 0.32 (2.1%) in CCSD(T) (on the 1 that gave a value). No scored case had Rh or Ir.", "enthalpy_at_25_°C_eV": {"CCSD(T)": -5.13, "ωB97M-V": -5.77, "ωB97M(2)": -5.05}}}, "doses": [{"dose": "Rh(C2H4)2Cp", "sum": "Rh(C2H4)2Cp(g) → Rh(s) + CHCCHC* + 2 C2H4(g) + 3/2 H2(g) + C*", "steps": [{"step": "Rh(C2H4)2Cp(g) → Rh(C2H4)2(Cp)*", "rev-vdW-DF2": [-3.41, 0.0, 3.7, 3.7, 3.7], "r²SCAN+rVV10": [-4.07, 0.0, 3.7, 3.7, 3.7], "optB88-vdW": [-3.25, 0.0, 3.7, 3.7, 3.7], "RPBE": [-0.74, 0.0, 3.7, 3.7, 3.7]}, {"step": "Rh(C2H4)2(Cp)* → Rh(C2H4)2* + (Cp)*", "rev-vdW-DF2": [-1.25, 0.21, 10.4, 10.8, 11.1], "r²SCAN+rVV10": [-1.26, 0.25, 10.0, 10.5, 10.9], "optB88-vdW": [-1.31, 0.12, 11.4, 11.6, 11.8], "RPBE": [-1.47, 0.06, 12.0, 12.1, 12.2], "bonds_at_the_saddle": "Rh–C 2.81 Å", "log10_prefactor": 12.7}, {"step": "Rh(C2H4)2* → Rh(C2H4)* + C2H4*", "rev-vdW-DF2": [-0.01, 0.25, 10.6, 11.1, 11.4], "r²SCAN+rVV10": [0.04, 0.28, 10.3, 10.8, 11.2], "optB88-vdW": [-0.06, 0.21, 11.0, 11.4, 11.8], "RPBE": [-0.17, 0.17, 11.4, 11.8, 12.0], "bonds_at_the_saddle": "Rh–C 3.14 Å", "log10_prefactor": 13.3}, {"step": "(Cp)* → CHCHCHCHCH*", "rev-vdW-DF2": [0.54, 1.02, 2.1, 3.9, 5.2], "r²SCAN+rVV10": [0.43, 1.01, 2.1, 3.9, 5.2], "optB88-vdW": [0.61, 1.06, 1.7, 3.6, 4.9], "RPBE": [0.67, 1.07, 1.6, 3.5, 4.8], "bonds_at_the_saddle": "C–C 2.03 Å", "log10_prefactor": 12.8}, {"step": "CHCHCHCHCH* → CHCHCCHCH* + H*", "rev-vdW-DF2": [-0.42, 0.14, 12.4, 12.6, 12.7], "r²SCAN+rVV10": [-0.47, 0.14, 12.5, 12.6, 12.7], "optB88-vdW": [-0.42, 0.17, 12.1, 12.3, 12.5], "RPBE": [-0.39, 0.18, 12.0, 12.2, 12.4], "bonds_at_the_saddle": "C–H 1.53 Å", "log10_prefactor": 13.8}, {"step": "CHCHCCHCH* → CHCHCCHC* + H*", "rev-vdW-DF2": [0.38, 0.99, 3.9, 5.5, 6.7], "r²SCAN+rVV10": [0.3, 0.96, 4.2, 5.8, 6.9], "optB88-vdW": [0.46, 1.07, 3.0, 4.8, 6.1], "RPBE": [0.43, 1.03, 3.4, 5.2, 6.4], "bonds_at_the_saddle": "C–H 1.59 Å", "log10_prefactor": 14.2}, {"step": "CHCHCCHC* → CHCCHC* + CH*", "rev-vdW-DF2": [-0.61, 0.96, 4.0, 5.7, 6.8], "r²SCAN+rVV10": [-0.67, 1.0, 3.6, 5.3, 6.5], "optB88-vdW": [-0.46, 1.14, 2.1, 4.1, 5.5], "RPBE": [-0.57, 1.03, 3.3, 5.1, 6.3], "bonds_at_the_saddle": "C–C 1.71 Å", "log10_prefactor": 14.1}, {"step": "Rh(C2H4)* → Rh* + C2H4*", "rev-vdW-DF2": [0.1, 8.7, 9.4, 9.8], "r²SCAN+rVV10": [0.07, 0.32, 9.3, 9.8, 10.2], "optB88-vdW": [0.1, 0.38, 8.6, 9.3, 9.7], "RPBE": [0.33, 0.65, 5.8, 6.9, 7.7], "bonds_at_the_saddle": "Rh–C 3.19 Å", "log10_prefactor": 12.6}, {"step": "C2H4* → C2H4(g)", "times": "2", "rev-vdW-DF2": [1.43, 1.43, 1.3, 3.9, 5.6], "r²SCAN+rVV10": [1.67, 1.67, -1.2, 1.8, 3.9], "optB88-vdW": [1.4, 1.4, 1.7, 4.2, 5.9], "RPBE": [0.66, 0.66, 9.5, 10.6, 11.4], "log10_prefactor": 16.5}, {"step": "CH* → C* + H*", "rev-vdW-DF2": [-0.2, 0.64, 7.6, 8.6, 9.3], "r²SCAN+rVV10": [-0.31, 0.61, 8.0, 9.0, 9.6], "optB88-vdW": [-0.14, 0.74, 6.7, 7.8, 8.7], "RPBE": [-0.11, 0.73, 6.7, 7.9, 8.7], "bonds_at_the_saddle": "C–H 1.39 Å", "log10_prefactor": 14.3}, {"step": "2 H* → H2*, with no saddle by assumption", "times": "3/2", "note": "Many starts of H2* fell apart as they relaxed on the learned potential PET-MAD, so the simulation lets it split and rejoin with no saddle, beside any path that has one. DFT didn't test that.", "reaction_energy_eV": {"rev-vdW-DF2": 0.99, "r²SCAN+rVV10": 1.2, "optB88-vdW": 0.89, "RPBE": 0.8}}, {"step": "H2* → H2(g)", "times": "3/2", "rev-vdW-DF2": [0.05, 0.05, 11.3, 11.2, 11.2], "r²SCAN+rVV10": [0.08, 0.08, 11.0, 11.0, 11.0], "optB88-vdW": [0.07, 0.07, 11.1, 11.1, 11.1], "RPBE": [-0.05, 0.0, 12.4, 12.1, 11.9], "log10_prefactor": 11.7}, {"step": "Rh* → Rh(s)", "reaction_energy_eV": {"rev-vdW-DF2": -0.83, "r²SCAN+rVV10": -0.84, "optB88-vdW": -0.76, "RPBE": -0.67}}]}, {"dose": "H2", "sum": "CHCCHC* + 9 H2(g) + C* → 5 CH4(g)", "steps": [{"step": "CHCCHC* → CHCCH* + C*", "rev-vdW-DF2": [-0.34, 0.83, 4.8, 6.3, 7.3], "r²SCAN+rVV10": [-0.46, 0.79, 5.1, 6.6, 7.6], "optB88-vdW": [-0.3, 0.9, 4.0, 5.6, 6.8], "RPBE": [-0.29, 0.9, 4.0, 5.6, 6.8], "bonds_at_the_saddle": "C–C 1.89 Å", "log10_prefactor": 13.5}, {"step": "CHCCH* → CHC* + CH*", "rev-vdW-DF2": [-0.73, 0.86, 4.3, 5.8, 6.9], "r²SCAN+rVV10": [-0.85, 0.86, 4.3, 5.8, 6.9], "optB88-vdW": [-0.63, 0.95, 3.4, 5.1, 6.3], "RPBE": [-0.68, 0.93, 3.6, 5.2, 6.4], "bonds_at_the_saddle": "C–C 1.79 Å", "log10_prefactor": 13.4}, {"step": "H2(g) → H2*", "times": "9", "rev-vdW-DF2": [-0.05, 0.0, 5.8, 5.7, 5.7], "r²SCAN+rVV10": [-0.08, 0.0, 5.8, 5.7, 5.7], "optB88-vdW": [-0.07, 0.0, 5.8, 5.7, 5.7], "RPBE": [0.05, 0.05, 5.8, 5.7, 5.7]}, {"step": "CHC* → CH* + C*", "rev-vdW-DF2": [-0.84, 1.13, 1.2, 3.2, 4.6], "r²SCAN+rVV10": [-0.97, 1.11, 1.4, 3.4, 4.8], "optB88-vdW": [-0.72, 1.21, 0.3, 2.5, 4.0], "RPBE": [-0.74, 1.21, 0.4, 2.5, 4.1], "bonds_at_the_saddle": "C–C 1.92 Å", "log10_prefactor": 13.1}, {"step": "H2* → 2 H*, with no saddle by assumption", "times": "9", "note": "Many starts of H2* fell apart as they relaxed on the learned potential PET-MAD, so the simulation lets it split and rejoin with no saddle, beside any path that has one. DFT didn't test that.", "reaction_energy_eV": {"rev-vdW-DF2": -0.99, "r²SCAN+rVV10": -1.2, "optB88-vdW": -0.89, "RPBE": -0.8}}, {"step": "C* + H* → CH*", "times": "3", "rev-vdW-DF2": [0.2, 0.85, 4.3, 5.8, 6.9], "r²SCAN+rVV10": [0.31, 0.92, 3.6, 5.2, 6.4], "optB88-vdW": [0.14, 0.87, 4.0, 5.6, 6.7], "RPBE": [0.11, 0.84, 4.4, 5.9, 7.0], "bonds_at_the_saddle": "C–H 1.39 Å", "log10_prefactor": 13.3}, {"step": "CH* + H* → CH2*", "times": "5", "rev-vdW-DF2": [0.77, 0.79, 4.3, 5.9, 7.0], "r²SCAN+rVV10": [0.81, 0.84, 3.8, 5.5, 6.7], "optB88-vdW": [0.76, 0.81, 4.3, 5.8, 6.9], "RPBE": [0.74, 0.77, 4.6, 6.1, 7.2], "bonds_at_the_saddle": "C–H 1.42 Å", "log10_prefactor": 12.8}, {"step": "CH2* + H* → CH3*", "times": "5", "rev-vdW-DF2": [0.22, 0.56, 6.2, 7.5, 8.3], "r²SCAN+rVV10": [0.33, 0.67, 5.1, 6.5, 7.5], "optB88-vdW": [0.08, 0.45, 7.4, 8.4, 9.2], "RPBE": [0.04, 0.42, 7.6, 8.6, 9.3], "bonds_at_the_saddle": "C–H 1.66 Å", "log10_prefactor": 12.4}, {"step": "CH3* + H* → CH4*", "times": "5", "rev-vdW-DF2": [0.12, 0.59, 7.1, 8.3, 9.2], "r²SCAN+rVV10": [0.27, 0.69, 6.1, 7.5, 8.4], "optB88-vdW": [0.0, 0.57, 7.4, 8.5, 9.3], "RPBE": [-0.28, 0.46, 8.5, 9.4, 10.1], "bonds_at_the_saddle": "C–H 1.53 Å", "log10_prefactor": 13.5}, {"step": "CH4* → CH4(g)", "times": "5", "rev-vdW-DF2": [0.15, 0.15, 11.0, 11.2, 11.2], "r²SCAN+rVV10": [0.22, 0.22, 10.3, 10.6, 10.7], "optB88-vdW": [0.2, 0.2, 10.6, 10.8, 10.9], "RPBE": [-0.13, 0.0, 13.0, 13.1, 13.1], "log10_prefactor": 12.5}]}]}, "competing_reactions": {"fastest_steps_of_each_reactant_and_ligand": {"Rh(C2H4)2(Cp)*": [{"step": "Rh(C2H4)2(Cp)* → Rh(C2H4)(Cp)* + C2H4*", "rev-vdW-DF2": [-0.97, 0.03, 12.9, 12.9, 12.8], "r²SCAN+rVV10": [-1.02, 0.01, 13.0, 13.0, 12.9], "optB88-vdW": [-0.99, 0.03, 12.9, 12.8, 12.8], "RPBE": [-0.92, 0.23, 10.8, 11.1, 11.3], "bonds_at_the_saddle": "Rh–C 2.72 Å", "log10_prefactor": 13.1}, {"step": "Rh(C2H4)2(Cp)* → Rh(C2H4)2* + (Cp)*", "values": "as above"}, {"step": "Rh(C2H4)2(Cp)* → Rh(cyclo[CCHCHCHCH])(C2H4)2* + H*", "rev-vdW-DF2": [-0.63, 0.44, 9.4, 9.9, 10.3], "r²SCAN+rVV10": [-0.61, 0.38, 10.0, 10.4, 10.7], "optB88-vdW": [-0.64, 0.54, 8.4, 9.1, 9.6], "RPBE": [-0.64, 0.64, 7.3, 8.1, 8.8], "bonds_at_the_saddle": "C–H 1.54 Å", "log10_prefactor": 13.8}, {"step": "Rh(C2H4)2(Cp)* → Rh(C2H4)2Cp(g)", "rev-vdW-DF2": [3.41, 3.41, -19.1, -12.6, -8.1], "r²SCAN+rVV10": [4.07, 4.07, -26.1, -18.4, -13.0], "optB88-vdW": [3.25, 3.25, -17.3, -11.2, -6.9], "RPBE": [0.74, 0.74, 9.3, 10.8, 11.9], "log10_prefactor": 17.4}], "H2*": [{"step": "H2* → 2 H*", "note": "Its lowest proposed path had no saddle. Any further barrier is the height of a pose on that path over the lowest one.", "rev-vdW-DF2": [-0.99, 0.01, 12.6, 12.7, 12.8], "r²SCAN+rVV10": [-1.2, 0.03, 12.4, 12.5, 12.6], "optB88-vdW": [-0.89, 0.01, 12.6, 12.7, 12.8], "RPBE": [-0.8, 0.0, 13.0, 13.1, 13.1], "log10_prefactor": 12.8}, {"step": "H2* → H2(g)", "values": "as above"}], "C2H4*": [{"step": "C2H4* → CH2CH* + H*", "rev-vdW-DF2": [-0.2, 0.38, 10.0, 10.4, 10.7], "r²SCAN+rVV10": [-0.32, 0.3, 10.9, 11.2, 11.4], "optB88-vdW": [-0.06, 0.52, 8.5, 9.2, 9.7], "RPBE": [0.02, 0.57, 8.0, 8.8, 9.3], "bonds_at_the_saddle": "C–H 1.56 Å", "log10_prefactor": 13.8}, {"step": "C2H4* → C2H4(g)", "values": "as above"}, {"step": "C2H4* → 2 CH2*", "rev-vdW-DF2": [0.19, 1.16, 1.0, 3.0, 4.4], "r²SCAN+rVV10": [-0.02, 1.15, 1.1, 3.1, 4.5], "optB88-vdW": [0.45, 1.23, 0.2, 2.4, 3.9], "RPBE": [0.47, 1.29, -0.3, 1.9, 3.5], "bonds_at_the_saddle": "C–C 2.04 Å", "log10_prefactor": 13.2}], "(Cp)*": [{"step": "(Cp)* → CHCHCHCHCH*", "values": "as above"}, {"step": "(Cp)* → cyclo[CCHCHCHCH]* + H*", "rev-vdW-DF2": [0.83, 1.32, 0.3, 2.5, 4.1], "r²SCAN+rVV10": [0.79, 1.3, 0.5, 2.7, 4.2], "optB88-vdW": [0.85, 1.41, -0.7, 1.7, 3.4], "RPBE": [0.87, 1.39, -0.4, 1.9, 3.6], "bonds_at_the_saddle": "C–H 1.68 Å", "log10_prefactor": 14.1}]}, "the_precursor_alone": {"about": "One dose and purge of the precursor on the clean face at 400 °C, in rev-vdW-DF2's simulation.", "gases_given_off_less_taken_up_per_nm2": {"H2(g)": 8.3, "Rh(C2H4)2Cp(g)": -1.8, "C2H4(g)": 0.83, "CpH(g)": 0.015}, "left_on_each_nm2": {"C*": 7.5, "CCHCHC*": 1.4, "CHCCHC*": 0.41}, "one_of_its_routes": "Rh(C2H4)2Cp(g) → Rh(s) + CHCCHC* + 2 C2H4(g) + 3/2 H2(g) + C*", "steps": [{"step": "Rh(C2H4)2Cp(g) → Rh(C2H4)2(Cp)*", "values": "as above"}, {"step": "Rh(C2H4)2(Cp)* → Rh(C2H4)(Cp)* + C2H4*", "values": "as above"}, {"step": "Rh(C2H4)(Cp)* → Rh(Cp)* + C2H4*", "rev-vdW-DF2": [0.23, 0.64, 6.0, 7.2, 8.0], "r²SCAN+rVV10": [0.38, 0.7, 5.3, 6.6, 7.5], "optB88-vdW": [0.1, 0.6, 6.4, 7.5, 8.3], "RPBE": [-0.54, 0.61, 6.3, 7.5, 8.3], "bonds_at_the_saddle": "Rh–C 3.10 Å", "log10_prefactor": 12.8}, {"step": "Rh(Cp)* → Rh* + (Cp)*", "rev-vdW-DF2": [-0.43, 0.63, 5.9, 6.9, 7.6], "r²SCAN+rVV10": [-0.52, 0.53, 6.9, 7.7, 8.3], "optB88-vdW": [-0.39, 0.69, 5.3, 6.4, 7.2], "RPBE": [0.15, 1.29, -1.1, 1.1, 2.7], "bonds_at_the_saddle": "Rh–C 3.10 Å", "log10_prefactor": 12.4}, {"step": "(Cp)* → CHCHCHCHCH*", "values": "as above"}, {"step": "CHCHCHCHCH* → CHCHCCHCH* + H*", "values": "as above"}, {"step": "CHCHCCHCH* → CHCHCCHC* + H*", "values": "as above"}, {"step": "CHCHCCHC* → CHCCHC* + CH*", "values": "as above"}, {"step": "C2H4* → C2H4(g)", "times": "2", "values": "as above"}, {"step": "CH* → C* + H*", "values": "as above"}, {"step": "2 H* → H2*, with no saddle by assumption", "times": "3/2", "values": "as above"}, {"step": "H2* → H2(g)", "times": "3/2", "values": "as above"}, {"step": "Rh* → Rh(s)", "values": "as above"}]}, "by_thermodynamics": {"about": "Each reactant's most favourable overall reaction by itself or with the film, whatever its rate, among the calculated solids and this network's gases, by rev-vdW-DF2's free energy at 300 °C.", "Rh(C2H4)2Cp": {"reaction": "Rh(C2H4)2Cp(g) → Rh(s) + 23/4 C(s) + 13/4 CH4(g)", "electronic energy, and free energy at 200, 300 and 400 °C with each gas at 1 bar, in eV": {"rev-vdW-DF2": [-4.73, -6.01, -6.25, -6.48], "r²SCAN+rVV10": [-4.85, -6.12, -6.36, -6.59], "optB88-vdW": [-4.82, -6.1, -6.34, -6.57], "RPBE": [-3.99, -5.27, -5.51, -5.74]}, "agreement": "The functionals agree on the sign at 300 °C, where they differ by up to 0.85 eV, or 14% of its mean size."}, "H2": "none"}, "decomposition_in_the_gas": {"method": "Single points in Gaussian bases in our DFT code, on PBE0-D3(BJ) structures, for the single steps that a search with the learned potential OrbMol-v2 found likeliest. Saddles have transition-state theory's rates, and bonds that break without one a ceiling, from rejoining at every collision. The rates are for 10 Pa of the vapour in 100 Pa of N2, and are forward ones alone, so less is lost where the products rejoin. Surfaces, chains and routes of several steps aren't counted, and can be far faster. Against 5 measured rates of silanes' and aluminium alkyls' eliminations at high pressure, the rates were off by a mean factor of 18.1 in ωB97M-V, 19.8 in PBE0-D3(BJ) and 86.0 in r²SCAN-D4. As free-energy barriers, in ωB97M-V, 8 differences between them of over 0.2 eV (0.68 on average) were 29% off, and 100% had the right sign. So ωB97M-V missed our pass mark (tenfold, with differences under 50% off and 85% right in sign). No transition metal's rate was checked, nor the slowing at low pressure. These rates aren't in the simulation.", "Rh(C2H4)2Cp": {"fastest_at_400_°C": "Rh(C2H4)2Cp → Rh(C2H4)Cp + C2H4", "log10 of a ceiling on the calculated channels' forward rate per second at 200, 300 and 400 °C": {"ωB97M-V": [0.8, 3.8, 5.6], "PBE0-D3(BJ)": [-0.7, 2.6, 4.8], "r²SCAN-D4": [-1.7, 1.7, 4.1], "ωB97M(2)": [-1.8, 1.7, 4.1], "CCSD(T)": [-0.9, 2.4, 4.7]}}, "H2": {"fastest_at_400_°C": "H2 → 2 H", "log10 of a ceiling on the calculated channels' forward rate per second at 200, 300 and 400 °C": {"ωB97M-V": [-39.8, -31.6, -25.8], "PBE0-D3(BJ)": [-38.0, -30.1, -24.5], "r²SCAN-D4": [-39.4, -31.3, -25.6], "ωB97M(2)": [-39.8, -31.6, -25.8], "CCSD(T)": [-40.2, -31.9, -26.1]}}}}, "simulated_growth": {"about": "Simulated every 25 °C. Growth is the metal's atoms a nm² in the last cycle, and counts from 0.15. It's unlimited, as in chemical vapour deposition, if it's over 30 or if a dose of the precursor by itself still deposits over a quarter as much after 200 to 1,900 s of it, on the shared steps, which lack any traps or routes that this cycle's add. That deposit may then still be changing, by tenfold or more. What one reactant deposits otherwise is named at about that share, and etching is a net loss of the metal. Such rates assume an endless supply of gas. Self-limited growth needn't be saturated, since the cycle may clear the residues that stop a reactant by itself. A window is where growth is self-limited, the metal's share of the deposit is within 9 at.% of the film's, the precursor doesn't go on depositing with its residues, and no foreign solid is named. One is named only if it's favoured at the end of every dose (in unlimited growth, of the precursor's), among the elements and the incomplete set of compounds, nearly all binary, that were calculated. The face also has to hold over one atom a nm² of each of its foreign elements, even if only in whole ligands, so a solid may be favoured within a window too. Of several, the one that gains most for each of its atoms is named, though another may be more stable. All four functionals put every checked deposition from a halide, a carbonyl or RuO4 too far uphill, by about half of its enthalpy's mean size, so a lack of growth, or etching, may be false even where they agree.", "doubt": "As the precursor lands, a ligand already lets go of much of its hold on the metal, so its binding includes that, and its first barriers aren't those of the whole molecule. Whether a search finds such a form is partly chance, and can make similar precursors' binding differ by over 2 eV. The precursor's carbon has no sink in the model's main runs, so any that stays shuts the face, and limits the growth by assumption. A lack of deposition by the precursor alone, or a window's upper end, is therefore no sign that it's stable. In the other limit, if its carbon can also become graphite with no barrier, which may be too easy, the precursor alone first goes on depositing at 225 °C in rev-vdW-DF2. Only bare C atoms and chains become graphite, so any other fragments can jam the face, and delay that by over 100 K. Whether rev-vdW-DF2 has a window rests on which adsorbates are assumed to crowd each other.", "rev-vdW-DF2": {"outcomes": {"50 °C": "no growth of Rh", "75 °C": "no growth of Rh, with solid C favoured", "100 to 175 °C": "no growth of Rh", "200 °C": "self-limited growth, with solid C favoured", "225 to 250 °C": "self-limited growth", "275 to 300 °C": "self-limited growth, with solid C favoured", "325 to 650 °C": "self-limited growth"}, "°C": [100, 150, 200, 250, 300, 350, 400], "Rh in a cycle": [0.14, 0.088, 0.26, 1.4, 1.4, 1.4, 1.3], "Rh from the precursor alone, with no sink for its carbon": [0, 0, 0, 0, 0, 0, 0], "Rh from the precursor alone, if its residues can form solids, and its carbon graphite, with no barrier": [0, 0.025, 0.077, 7.5, 64, 42, 62], "still_changing_in_the_last_cycle": "100 and 150 °C", "earlier_cycles_that_did_grow_where_the_last_doesn't,_if_ten_or_more": {"100 °C": 86, "125 °C": 29, "150 °C": 21, "175 °C": 21}, "C left in broken ligands by its first dose": [13, 15, 15, 15, 15, 15, 15], "at_175_°C_where_the_cycles_give_no_growth": {"left_on_each_nm2": {"CCHCHC*": 3.9, "CHC*": 0.58, "C*": 0.52}, "most_limiting_step": "CH3* + H* → CH4*, in the dose and purge of H2. Its barrier on the bare face is 0.59 eV. Made ten times faster both ways, it raises the growth a few cycles later from 0.12 to 0.2, the most of 18 tried that pile up no residue. Over the last 20 of 200 more cycles the mean growth is 0.25 with that haste, and 0.12 without."}}, "r²SCAN+rVV10": {"outcomes": {"50 to 150 °C": "no growth of Rh", "175 to 650 °C": "self-limited growth"}, "°C": [100, 150, 200, 250, 300, 350, 400], "Rh in a cycle": [0.019, 0.042, 0.57, 1.4, 1.4, 1.5, 1.4], "Rh from the precursor alone, with no sink for its carbon": [0, 0, 0, 0, 0, 0, 0], "Rh from the precursor alone, if its residues can form solids, and its carbon graphite, with no barrier": [0, 0.026, 0.044, 0.22, 26, 51, 37], "earlier_cycles_that_did_grow_where_the_last_doesn't,_if_ten_or_more": {"125 °C": 13, "150 °C": 15}, "C left in broken ligands by its first dose": [14, 16, 15, 15, 15, 15, 15], "at_150_°C_where_the_cycles_give_no_growth": {"left_on_each_nm2": {"CHC*": 5.7, "H*": 2.7, "CCHCHC*": 0.65, "C*": 0.19}, "most_limiting_step": "C2H2* → 2 CH*, in the dose and purge of H2. Its barrier on the bare face is 1.19 eV. Made ten times faster both ways, it raises the growth a few cycles later from 0.042 to 0.11, the most of 19 tried that pile up no residue. Over the last 20 of 200 more cycles the mean growth is 0.14 with that haste, and 0.042 without."}}, "optB88-vdW": {"outcomes": {"50 to 150 °C": "no growth of Rh", "175 to 650 °C": "self-limited growth, with solid C favoured"}, "°C": [100, 150, 200, 250, 300, 350, 400], "Rh in a cycle": [0.073, 0.14, 0.87, 1.6, 1.6, 1.6, 1.5], "Rh from the precursor alone, with no sink for its carbon": [0, 0, 0, 0, 0, 0, 0], "Rh from the precursor alone, if its residues can form solids, and its carbon graphite, with no barrier": [0, 0.033, 0.74, 7.7, 78, 190, 260], "still_changing_in_the_last_cycle": "125 °C", "earlier_cycles_that_did_grow_where_the_last_doesn't,_if_ten_or_more": {"150 °C": 38}, "C left in broken ligands by its first dose": [8.1, 16, 15, 15, 15, 16, 15], "at_150_°C_where_the_cycles_give_no_growth": {"left_on_each_nm2": {"CHC*": 4.9, "CCHCHC*": 0.88, "C*": 0.52, "CHCCHC*": 0.072}, "most_limiting_step": "CH3C* → CH3* + C*, in the dose and purge of H2. Its barrier on the bare face is 1.19 eV. Made ten times faster both ways, it raises the growth a few cycles later from 0.14 to 0.31, the most of 19 tried that pile up no residue. Over the last 20 of 200 more cycles the mean growth is 0.34 with that haste, and 0.13 without."}}, "RPBE": {"outcomes": {"50 to 75 °C": "self-limited growth", "100 to 650 °C": "no growth of Rh, with solid C favoured"}, "°C": [100, 150, 200, 250, 300, 350, 400], "Rh in a cycle": [0.045, 0.047, 0.044, 0.037, 0.029, 0.021, 0.018], "Rh from the precursor alone, with no sink for its carbon": [0, 0, 0, 0, 0, 0, 0], "Rh from the precursor alone, if its residues can form solids, and its carbon graphite, with no barrier": [0.029, 0.0087, 0.52, 2.6, 2.1, 1.8, 1.6], "still_changing_in_the_last_cycle": "75 and 125 °C", "C left in broken ligands by its first dose": [3.6, 13, 11, 8.6, 7.3, 6.9, 6.9]}, "rev-vdW-DF2, if every adsorbate crowds every other": {"50 °C": "no growth of Rh, with solid C favoured", "75 to 100 °C": "self-limited growth, with solid C favoured", "125 to 300 °C": "no growth of Rh, with solid C favoured", "325 to 575 °C": "self-limited growth, with solid C favoured", "600 to 650 °C": "self-limited growth"}}, "one_simulated_cycle": {"about": "Cycle 6 of rev-vdW-DF2's simulation at 350 °C, on each nm². Only the largest amounts are given.", "doses": [{"dose": "Rh(C2H4)2Cp", "gases_given_off_less_taken_up": {"C2H4(g)": 2.6, "H2(g)": 2.5, "Rh(C2H4)2Cp(g)": -1.4, "CpH(g)": 0.011}, "left_after_its_purge": {"C*": 8.2, "CHCCHC*": 1.1, "CCHCHC*": 0.31}}, {"dose": "H2", "gases_given_off_less_taken_up": {"H2(g)": -12, "CH4(g)": 6.0, "CpH(g)": 0.21, "C2H4(g)": 0.19}, "left_after_its_purge": {"C*": 6.5}}]}, "simulated_window_up_to_400_°C": {"rev-vdW-DF2": "225 to 250 and 325 to 400 °C", "r²SCAN+rVV10": "175 to 400 °C", "optB88-vdW": "none", "RPBE": "50 to 75 °C", "agreement": "The functionals disagree on whether there is one.", "rev-vdW-DF2, if every adsorbate crowds every other": "none", "what the precursor's own deposition leaves of each window if its carbon can also become graphite with no barrier": {"rev-vdW-DF2": "225 °C", "r²SCAN+rVV10": "175 to 250 °C", "RPBE": "50 to 75 °C"}, "caveat": "Within rev-vdW-DF2's window, a long dose of the precursor by itself favours solid C. It might go on decomposing on that solid, which the model can't show, so a real window may end far lower.", "solids_within_a_cycle": "At 350 °C rev-vdW-DF2 favours solid C after Rh(C2H4)2Cp, by 0.82 eV an atom. The model keeps such atoms on top, for another dose to remove, so a real film may be less pure, or that solid.", "self-limited growth, without the window's other conditions": {"rev-vdW-DF2": "200 to 400 °C", "r²SCAN+rVV10": "175 to 400 °C", "optB88-vdW": "175 to 400 °C", "RPBE": "50 to 75 °C"}}}